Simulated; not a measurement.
{"formula": "Y4Zr3O12", "space_group": "P1", "property": "infrared spectrum", "method": {"name": "r²SCAN, from the harmonic vibrations at Γ and the Born charges", "program": "dft", "known_error": "In our tests of r²SCAN on 200 measured infrared and Raman lines of 41 crystals, half of the frequencies were within 1.6% and nine in ten within 7%, soft ones worst, but no intensity was compared with a measurement."}, "notes": ["By symmetry, the optical modes are 54A, seen in both Raman and infrared spectra.", "Only a few kinds of bond are examined in naming a mode's motion, so it may also stretch others.", "The lines are at their harmonic, transverse frequencies. Stability away from Γ wasn't calculated. Intensities are areas, averaged over directions and for a mole of the formula as it's written. A relative one has the largest as 100. Only the main shares of the kinetic energy are given.", "The remaining notes are on the crystal's structure and ground state.", "The gap in r²SCAN is typically 20 to 30% too narrow, by our tests."], "caution": "Some of these results are doubtful; see the notes after them.", "values": {"infrared_active_lines": 54, "strongest_line_cm-1": 358, "its_intensity_km_per_mol": 2603, "total_intensity_km_per_mol": 19954, "highest_polar_longitudinal_frequency_cm-1": 718, "lines": [{"frequency_cm-1": 107, "symmetry": "A", "relative_intensity": 6, "raman_active": true, "kinetic_energy": "Zr 44%, Y 32%, O 24%"}, {"frequency_cm-1": 124, "symmetry": "A", "relative_intensity": 6, "raman_active": true, "kinetic_energy": "Zr 48%, Y 31%, O 21%"}, {"frequency_cm-1": 130, "symmetry": "A", "relative_intensity": 2, "raman_active": true, "kinetic_energy": "Y 84%"}, {"frequency_cm-1": 136, "symmetry": "A", "relative_intensity": 16, "raman_active": true, "kinetic_energy": "Y 45%, O 30%, Zr 24%"}, {"frequency_cm-1": 149, "symmetry": "A", "relative_intensity": 3, "raman_active": true, "kinetic_energy": "Y 57%, Zr 36%"}, {"frequency_cm-1": 153, "symmetry": "A", "relative_intensity": 2, "raman_active": true, "kinetic_energy": "Y 69%, Zr 19%"}, {"frequency_cm-1": 162, "symmetry": "A", "relative_intensity": 1, "raman_active": true, "kinetic_energy": "Y 54%, Zr 35%"}, {"frequency_cm-1": 169, "symmetry": "A", "relative_intensity": 5, "raman_active": true, "kinetic_energy": "Y 48%, O 33%, Zr 20%"}, {"frequency_cm-1": 183, "symmetry": "A", "relative_intensity": 6, "raman_active": true, "kinetic_energy": "Zr 50%, O 29%, Y 22%"}, {"frequency_cm-1": 192, "symmetry": "A", "relative_intensity": 6, "raman_active": true, "kinetic_energy": "O 43%, Zr 31%, Y 25%"}, {"frequency_cm-1": 195, "symmetry": "A", "relative_intensity": 1, "raman_active": true, "kinetic_energy": "Y 62%, Zr 21%, O 16%"}, {"frequency_cm-1": 198, "symmetry": "A", "relative_intensity": 6, "raman_active": true, "kinetic_energy": "Y 51%, Zr 35%"}, {"frequency_cm-1": 209, "symmetry": "A", "relative_intensity": 2, "raman_active": true, "kinetic_energy": "Y 58%, Zr 27%, O 15%"}, {"frequency_cm-1": 211, "symmetry": "A", "relative_intensity": 24, "raman_active": true, "kinetic_energy": "Y 59%, Zr 26%, O 15%"}, {"frequency_cm-1": 218, "symmetry": "A", "relative_intensity": 15, "raman_active": true, "kinetic_energy": "Zr 45%, Y 44%"}, {"frequency_cm-1": 236, "symmetry": "A", "relative_intensity": 16, "raman_active": true, "kinetic_energy": "O 42%, Y 37%, Zr 21%"}, {"frequency_cm-1": 248, "symmetry": "A", "relative_intensity": 6, "raman_active": true, "kinetic_energy": "O 40%, Y 37%, Zr 23%"}, {"frequency_cm-1": 255, "symmetry": "A", "relative_intensity": 4, "raman_active": true, "kinetic_energy": "O 41%, Y 34%, Zr 25%"}, {"frequency_cm-1": 273, "symmetry": "A", "relative_intensity": 87, "raman_active": true, "kinetic_energy": "O 52%, Y 31%, Zr 17%"}, {"frequency_cm-1": 279, "symmetry": "A", "relative_intensity": 5, "raman_active": true, "kinetic_energy": "O 55%, Y 25%, Zr 21%", "motion": "stretches Y–O"}, {"frequency_cm-1": 296, "symmetry": "A", "relative_intensity": 9, "raman_active": true, "kinetic_energy": "O 51%, Y 25%, Zr 24%"}, {"frequency_cm-1": 301, "symmetry": "A", "relative_intensity": 15, "raman_active": true, "kinetic_energy": "O 55%, Zr 23%, Y 22%", "motion": "stretches Y–O"}, {"frequency_cm-1": 303, "symmetry": "A", "relative_intensity": 8, "raman_active": true, "kinetic_energy": "O 45%, Zr 38%, Y 16%"}, {"frequency_cm-1": 316, "symmetry": "A", "relative_intensity": 24, "raman_active": true, "kinetic_energy": "O 85%"}, {"frequency_cm-1": 326, "symmetry": "A", "relative_intensity": 20, "raman_active": true, "kinetic_energy": "O 83%"}, {"frequency_cm-1": 335, "symmetry": "A", "relative_intensity": 18, "raman_active": true, "kinetic_energy": "O 79%", "motion": "stretches Y–O"}, {"frequency_cm-1": 335, "symmetry": "A", "relative_intensity": 19, "raman_active": true, "kinetic_energy": "O 88%", "motion": "stretches Y–O"}, {"frequency_cm-1": 345, "symmetry": "A", "relative_intensity": 39, "raman_active": true, "kinetic_energy": "O 85%"}, {"frequency_cm-1": 349, "symmetry": "A", "relative_intensity": 7, "raman_active": true, "kinetic_energy": "O 84%", "motion": "stretches Y–O"}, {"frequency_cm-1": 358, "symmetry": "A", "relative_intensity": 100, "raman_active": true, "kinetic_energy": "O 72%, Zr 25%", "motion": "stretches Zr–O and Y–O"}, {"frequency_cm-1": 362, "symmetry": "A", "relative_intensity": 86, "raman_active": true, "kinetic_energy": "O 84%", "motion": "stretches Y–O and Zr–O"}, {"frequency_cm-1": 371, "symmetry": "A", "relative_intensity": 13, "raman_active": true, "kinetic_energy": "O 92%", "motion": "stretches Y–O and Zr–O"}, {"frequency_cm-1": 381, "symmetry": "A", "relative_intensity": 34, "raman_active": true, "kinetic_energy": "O 84%", "motion": "stretches Y–O and Zr–O"}, {"frequency_cm-1": 387, "symmetry": "A", "relative_intensity": 46, "raman_active": true, "kinetic_energy": "O 86%", "motion": "stretches Y–O"}, {"frequency_cm-1": 396, "symmetry": "A", "relative_intensity": 26, "raman_active": true, "kinetic_energy": "O 93%", "motion": "stretches Y–O"}, {"frequency_cm-1": 409, "symmetry": "A", "relative_intensity": 18, "raman_active": true, "kinetic_energy": "O 93%", "motion": "stretches Y–O"}, {"frequency_cm-1": 415, "symmetry": "A", "relative_intensity": 7, "raman_active": true, "kinetic_energy": "O 95%", "motion": "stretches Y–O"}, {"frequency_cm-1": 418, "symmetry": "A", "relative_intensity": 2, "raman_active": true, "kinetic_energy": "O 94%", "motion": "stretches Y–O and Zr–O"}, {"frequency_cm-1": 419, "symmetry": "A", "relative_intensity": 7, "raman_active": true, "kinetic_energy": "O 95%", "motion": "stretches Y–O and Zr–O"}, {"frequency_cm-1": 452, "symmetry": "A", "relative_intensity": 7, "raman_active": true, "kinetic_energy": "O 95%", "motion": "stretches Y–O and Zr–O"}, {"frequency_cm-1": 473, "symmetry": "A", "relative_intensity": 4, "raman_active": true, "kinetic_energy": "O 95%", "motion": "stretches Y–O and Zr–O"}, {"frequency_cm-1": 481, "symmetry": "A", "relative_intensity": 0, "raman_active": true, "kinetic_energy": "O 97%", "motion": "stretches Y–O"}, {"frequency_cm-1": 496, "symmetry": "A", "relative_intensity": 2, "raman_active": true, "kinetic_energy": "O 98%", "motion": "stretches Zr–O"}, {"frequency_cm-1": 510, "symmetry": "A", "relative_intensity": 2, "raman_active": true, "kinetic_energy": "O 99%", "motion": "stretches Y–O and Zr–O"}, {"frequency_cm-1": 523, "symmetry": "A", "relative_intensity": 1, "raman_active": true, "kinetic_energy": "O 98%", "motion": "stretches Y–O and Zr–O"}, {"frequency_cm-1": 530, "symmetry": "A", "relative_intensity": 4, "raman_active": true, "kinetic_energy": "O 98%", "motion": "stretches Zr–O and Y–O"}, {"frequency_cm-1": 547, "symmetry": "A", "relative_intensity": 0, "raman_active": true, "kinetic_energy": "O 99%", "motion": "stretches Zr–O"}, {"frequency_cm-1": 557, "symmetry": "A", "relative_intensity": 0, "raman_active": true, "kinetic_energy": "O 99%", "motion": "stretches Zr–O"}, {"frequency_cm-1": 568, "symmetry": "A", "relative_intensity": 8, "raman_active": true, "kinetic_energy": "O 98%", "motion": "stretches Y–O"}, {"frequency_cm-1": 587, "symmetry": "A", "relative_intensity": 7, "raman_active": true, "kinetic_energy": "O 97%", "motion": "stretches Y–O"}, {"frequency_cm-1": 595, "symmetry": "A", "relative_intensity": 6, "raman_active": true, "kinetic_energy": "O 98%", "motion": "stretches Y–O"}, {"frequency_cm-1": 647, "symmetry": "A", "relative_intensity": 3, "raman_active": true, "kinetic_energy": "O 98%", "motion": "stretches Zr–O and Y–O"}, {"frequency_cm-1": 665, "symmetry": "A", "relative_intensity": 3, "raman_active": true, "kinetic_energy": "O 98%", "motion": "stretches Zr–O"}, {"frequency_cm-1": 712, "symmetry": "A", "relative_intensity": 0, "raman_active": true, "kinetic_energy": "O 99%", "motion": "stretches Zr–O"}]}, "structure": {"cell": {"a": 6.373, "b": 6.394, "c": 6.392, "alpha": 98.85, "beta": 99.26, "gamma": 99.69}, "sites": [["Y", "1a", 0, 0, 0], ["Y", "1a", 0.0912, 0.2527, 0.5551], ["Y", "1a", 0.3928, 0.7812, 0.7246], ["Y", "1a", 0.5581, 0.0796, 0.2558], ["Zr", "1a", 0.3122, 0.5295, 0.1651], ["Zr", "1a", 0.7021, 0.3934, 0.8627], ["Zr", "1a", 0.8401, 0.7004, 0.4696], ["O", "1a", 0.0188, 0.3544, 0.954], ["O", "1a", 0.106, 0.9509, 0.679], ["O", "1a", 0.1141, 0.5733, 0.4223], ["O", "1a", 0.2724, 0.2283, 0.2738], ["O", "1a", 0.2769, 0.8077, 0.0493], ["O", "1a", 0.3815, 0.4461, 0.8044], ["O", "1a", 0.5209, 0.783, 0.4239], ["O", "1a", 0.6262, 0.0795, 0.9188], ["O", "1a", 0.6447, 0.4837, 0.1815], ["O", "1a", 0.7534, 0.3165, 0.5493], ["O", "1a", 0.7715, 0.7043, 0.7838], ["O", "1a", 0.8764, 0.9546, 0.2981]], "relaxed_in": "r²SCAN", "starting_structure": "a calculated one from the Materials Project"}, "ground_state": {"method": "r²SCAN", "program": "dft", "energy_above_hull_meV_per_atom": 7, "magnetic_order": "none"}, "notes_on_the_results": {"notes": ["The second strongest line, at 273 cm⁻¹, is 87% as strong as the strongest, so a small error could make them change places.", "The Born charges, as means over directions and each element's atoms, are 3.80 for Y, 5.22 for Zr and −2.57 for O. A line's dipole needn't follow from the mean Born charges, since their principal values run from 4.16 to 6.17 for Zr and from −3.89 to −1.65 for O.", "The remaining notes are on the crystal's structure and ground state.", "The crystal lies 7 meV per atom above another structure of this formula, one from the Materials Project in space group P-1."]}, "run_times": {"this_property": ["r²SCAN DFPT Γ-point phonons, permittivity and Born charges with their ground state (19 atoms, 48 k-points, further k-points of its own for the field's response): 65 s on 16 vCPUs (AMD EPYC)."]}}